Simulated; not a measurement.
{"formula": "Ti6Pd5Sb", "space_group": "Cmmm", "property": "Bader charges", "method": {"name": "r²SCAN, with Bader's analysis of the density", "program": "our DFT code", "known_error": "In our tests on over 100 crystals, our DFT code's and VASP's mean charges of an element differed by 0.01 e in the median, and by about 0.3 e at most, in perchlorates, where our DFT code's match a calculation with all the electrons."}, "notes": ["Sites are numbered by element in the order of the structure's list, and are given only where an element's atoms differ by 0.05 e or more.", "A Bader charge is not an oxidation state: in a salt it's usually smaller, and in an alloy it also counts how the atoms share the space.", "Our own script averages the atoms' charges, and gives any maximum of the density on a bond between two like atoms of a non-metal or metalloid to those atoms.", "Electrons between the atoms, as in an electride, count as an atom's unless the density has a maximum there.", "The values leave out spin–orbit coupling.", "The remaining notes are on the crystal's structure and ground state.", "r²SCAN can give a metal moments that are too large, or that the real one lacks, and can choose the wrong order."], "values": {"mean_charges_e": {"Ti": 1.21, "Pd": -1.28, "Sb": -0.86}, "charges_of_unlike_sites_e": {"Pd1": -1.31, "Pd2": -1.29, "Pd3": -1.25}, "mean_basin_volumes_Å3": {"Ti": 11.2, "Pd": 20.5, "Sb": 23.6}}, "structure": {"cell": {"a": 4.003, "b": 12.143, "c": 7.935}, "sites": [["Ti", "4k", 0, 0, 0.2339], ["Ti", "8n", 0, 0.3303, 0.2449], ["Pd", "2b", 0.5, 0, 0], ["Pd", "4i", 0, 0.1676, 0], ["Pd", "4j", 0, 0.1685, 0.5], ["Sb", "2c", 0.5, 0, 0.5]], "relaxed_in": "r²SCAN", "starting_structure": "a calculated one from the Alexandria database"}, "ground_state": {"method": "r²SCAN", "program": "our DFT code", "energy_above_hull_meV_per_atom": 54, "magnetic_order": "antiferromagnetic"}, "run_times": {"this_property": ["Our DFT code, r²SCAN single point with Bader charges (12 atoms, 432 k-points, spin-polarised): 55 s on 16 vCPUs (AMD EPYC)."]}}